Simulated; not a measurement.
{"material": "amorphous SiO₂/largely crystalline HfO₂ with an oxide layer of 50% Tm and 50% Y", "family": "dipole layers between amorphous silica and largely crystalline hafnia", "design": {"dopant": "Y", "codopant": "Tm", "share": 50}, "added_cations_1e14_per_cm2": {"Tm": 3.63, "Y": 3.63}, "method": "Learned potentials made this structure. NEP89 quenched the two films, and PET-MAD relaxed them, and then, with every mass set to 25 u, melted the middle of the stack at 5000 K, held it at 3200 K for 4.5 ps, cooled it to 1400 K in 9 ps and then to 100 K, and relaxed it. r²SCAN in our DFT code at 500 eV (PAW, Γ point, dipole correction) then relaxed it for up to 12 steps, towards 0.12 eV/Å. Atoms tagged 0 stayed where the potentials put them, and those tagged 2 moved as one body. The undoped stacks' and crystalline oxides' values were calculated beforehand in our DFT code, with the same PAW files. A threshold shift is the vacuum step of a blank, which is the same stack with a layer of HfO₂, less this stack's. The learned potential is poor for open 4f shells, so it melted Lu in place of Tm, and only the DFT relaxation tells the two apart. There Tm is trivalent, with its 4f electrons held in the core, so their levels are left out of the gap.", "check_against_measurements": "This method missed its check: for six elements, differences between mean shifts were 0.32 V off, where 0.25 was allowed and predicting no change gives 0.44. That supports a large change's direction, and not its size. The other quantities are unchecked. No measured shift was compared for Tm. Measured with Y alone, in other stacks: −0.14 V for 0.1 nm of its oxide, and −0.22 V for 0.7 nm (Zheng et al., IEEE Transactions on Electron Devices, 2022).", "limits": "There is no silicon channel, gate metal or fixed charge, and the layer was put at the interface by hand. The potentials have no explicit long-range electrostatics. PET-MAD's energies favour large dipoles more than r²SCAN's do, so it probably exaggerates differences between layers. The slab's free faces can set its gap. The melt's height is fixed by an assumed volume for each oxide, which the added thickness mostly repeats.", "note": "This is one small glass. Its step scatters from glass to glass by 0.6 to 1.2 V, depending on the layer, so only the mean of many is a prediction. A state's shares are as our DFT code divides it among the atoms, and another division would give other shares.", "caution": "Some of these results are doubtful; see the notes after them.", "zero_of_the_shifts": "The blank only adds HfO₂ to HfO₂, which should shift nothing, yet its vacuum step lies 0.26 ± 0.05 V from that of the stack with no layer, for an unknown cause. So the zero of these shifts is unsure by about that much, and those from the blank were mostly more negative than the measured ones.", "threshold_shift_of_all_cells_V": {"mean": -0.305, "standard_error": 0.077, "cells": 127, "mean_from_the_stack_with_no_layer": -0.043}, "r2SCAN": {"vacuum_step_hafnia_less_silica_eV": -1.494, "slab_gap_eV": 3.806, "highest_filled_state_shares": {"O": 0.94, "Si": 0.01, "Hf": 0.04, "Tm": 0.01, "Y": 0.01}, "lowest_empty_state_shares": {"O": 0.39, "Si": 0.0, "Hf": 0.61, "Tm": 0.0, "Y": 0.0}, "threshold_shift_V": -0.181, "largest_force_left_eV_per_angstrom": 0.119, "dopants": {"Tm": {"effective_coordination_number": 5.39, "oxygen_bond_angstrom": 2.238, "share_of_its_oxygens_on_Si": 0.47, "share_of_its_oxygens_on_Hf": 0.58}, "Y": {"effective_coordination_number": 5.13, "oxygen_bond_angstrom": 2.25, "share_of_its_oxygens_on_Si": 0.41, "share_of_its_oxygens_on_Hf": 0.59}}, "Si_O_Si_bridges": 40, "oxygens_on_one_Si": 16, "O_O_bonds": 0}, "structure_from_the_learned_potentials": {"cell_angstrom": [10.5, 10.5, 29.0], "elements": "O O O Si O O O Si Si Si O O O O Si O O O O O O O O O O Si Si O O O Si Si O Si O O Si O O O Si Si Si O Si O O Si O O O O O O O O Si O Si O O Si Si O Si O Si Si O Si O O O Hf O O Hf O O Hf O O O Hf O O Hf Hf Hf O O Hf Hf O O O Hf Hf O O O O O O O Hf O Hf Hf Hf O O O O O O O Hf O O Hf O O Hf O Hf O O O Hf Hf O Hf O O O O O O O O Hf Hf O Tm Y O Y Y Tm O O O O O O O O Tm O Y Tm O O", "tags": "10011101101011011000001010011010111000100000101001110010001011000011011122122111111212222111221121222212211112121222111122112111111121211222212111111111111111111111", "positions_angstrom": [[6.622, 9.3, 12.482], [8.244, 7.063, 5.043], [1.873, 1.411, 6.862], [5.424, 2.151, 14.373], [3.685, 5.767, 12.169], [2.237, 6.31, 10.064], [1.326, 9.439, 7.131], [7.386, 6.093, 10.881], [9.752, 2.582, 9.527], [7.905, 9.722, 8.338], [7.219, 4.677, 11.724], [9.821, 8.393, 6.321], [7.447, 5.886, 9.272], [7.616, 3.188, 18.386], [4.308, 3.884, 6.251], [2.953, 0.513, 11.705], [5.645, 3.517, 13.334], [9.495, 9.501, 8.668], [7.973, 9.884, 5.128], [5.726, 4.216, 5.528], [7.394, 2.097, 5.395], [3.8, 10.243, 7.356], [4.003, 1.599, 13.872], [7.485, 3.846, 7.444], [6.113, 7.023, 11.184], [7.238, 3.66, 5.832], [0.405, 1.994, 6.611], [0.387, 2.627, 10.694], [5.474, 3.391, 10.321], [1.698, 5.361, 7.598], [3.24, 6.5, 16.413], [2.68, 9.256, 7.979], [3.037, 3.905, 10.159], [2.936, 9.567, 11.007], [6.832, 1.879, 11.956], [7.784, 0.582, 7.458], [1.443, 4.853, 6.068], [3.001, 4.612, 5.557], [2.216, 10.328, 14.179], [8.394, 4.509, 5.053], [8.338, 4.94, 8.302], [3.43, 1.327, 7.252], [1.965, 6.646, 8.537], [0.536, 7.417, 8.594], [5.433, 8.284, 11.917], [4.382, 4.26, 7.855], [9.285, 4.14, 9.337], [0.031, 8.687, 7.724], [7.431, 8.528, 7.3], [2.326, 9.686, 9.504], [4.442, 8.995, 10.869], [4.425, 1.02, 17.693], [0.649, 3.451, 5.975], [0.347, 5.81, 5.264], [7.133, 9.71, 9.723], [4.195, 2.248, 6.164], [9.213, 5.822, 5.579], [9.158, 5.789, 7.206], [6.267, 3.345, 11.762], [9.852, 1.128, 5.731], [2.002, 8.527, 11.823], [2.618, 1.038, 13.214], [8.248, 0.815, 5.904], [3.086, 7.684, 7.918], [8.273, 8.459, 5.884], [10.147, 2.132, 8.007], [2.677, 5.141, 11.122], [4.239, 3.368, 9.248], [3.798, 1.894, 8.724], [0.581, 3.269, 12.196], [6.978, 0.674, 17.798], [8.743, 6.674, 11.544], [9.186, 1.08, 21.681], [5.262, 9.916, 22.382], [4.605, 9.796, 19.975], [3.989, 2.774, 23.58], [5.462, 6.237, 22.069], [0.066, 4.18, 17.75], [9.582, 7.827, 21.154], [3.179, 4.981, 19.529], [9.384, 9.997, 12.036], [4.867, 6.751, 16.64], [1.443, 9.414, 19.963], [2.882, 7.8, 23.326], [1.369, 4.715, 11.986], [1.094, 4.45, 21.886], [5.356, 2.704, 22.039], [7.816, 1.037, 23.218], [0.424, 6.446, 21.869], [6.694, 4.939, 16.639], [5.202, 2.252, 19.814], [0.812, 2.528, 18.363], [2.642, 4.453, 23.189], [3.443, 9.754, 23.774], [8.975, 3.849, 21.456], [7.198, 7.116, 20.999], [0.024, 2.648, 22.146], [5.509, 9.716, 17.857], [6.061, 8.185, 22.871], [6.91, 6.024, 23.567], [3.848, 4.357, 21.544], [6.376, 4.422, 21.662], [1.525, 2.233, 13.049], [8.776, 9.558, 23.18], [1.188, 8.395, 22.416], [8.755, 4.521, 16.968], [2.579, 3.025, 19.307], [6.546, 8.704, 14.49], [8.444, 7.744, 19.355], [8.037, 7.659, 22.741], [6.964, 6.75, 14.265], [9.185, 2.707, 23.699], [0.047, 2.223, 20.075], [1.511, 2.783, 23.752], [1.612, 6.208, 23.63], [1.166, 0.791, 22.211], [3.525, 8.796, 17.952], [6.035, 6.09, 18.178], [8.067, 5.958, 18.591], [4.842, 4.406, 18.418], [10.273, 9.887, 21.618], [3.916, 7.827, 21.668], [6.682, 8.173, 18.433], [0.255, 9.91, 18.312], [6.2, 0.094, 23.957], [5.785, 2.742, 17.779], [4.638, 6.493, 19.766], [9.772, 1.161, 17.81], [8.649, 3.03, 15.718], [3.092, 8.183, 19.776], [7.8, 0.291, 11.274], [8.331, 9.212, 15.272], [7.948, 4.35, 23.065], [0.643, 9.699, 16.381], [6.479, 0.976, 21.653], [1.917, 6.495, 20.332], [9.353, 5.938, 15.667], [6.71, 2.789, 23.548], [9.34, 6.083, 23.077], [3.866, 0.978, 21.704], [4.067, 6.065, 23.588], [3.566, 1.124, 19.515], [2.741, 1.173, 23.35], [1.928, 0.756, 18.1], [9.054, 5.605, 13.548], [8.348, 1.581, 19.613], [8.63, 1.568, 10.014], [8.312, 0.975, 15.934], [10.323, 8.225, 11.6], [2.756, 9.891, 16.145], [5.262, 9.377, 15.922], [9.861, 8.079, 17.957], [4.69, 8.034, 13.36], [0.13, 7.245, 13.577], [5.256, 2.982, 15.773], [3.359, 5.546, 15.08], [9.772, 3.729, 12.978], [9.185, 9.891, 19.79], [5.506, 5.233, 14.904], [2.628, 5.92, 17.789], [2.589, 7.119, 13.514], [10.091, 7.959, 15.664], [2.378, 7.739, 15.745], [6.558, 1.03, 14.584]]}, "structure_after_r2SCAN": {"cell_angstrom": [10.5, 10.5, 29.0], "elements": "O O O Si O O O Si Si Si O O O O Si O O O O O O O O O O Si Si O O O Si Si O Si O O Si O O O Si Si Si O Si O O Si O O O O O O O O Si O Si O O Si Si O Si O Si Si O Si O O O Hf O O Hf O O Hf O O O Hf O O Hf Hf Hf O O Hf Hf O O O Hf Hf O O O O O O O Hf O Hf Hf Hf O O O O O O O Hf O O Hf O O Hf O Hf O O O Hf Hf O Hf O O O O O O O O Hf Hf O Tm Y O Y Y Tm O O O O O O O O Tm O Y Tm O O", "tags": "10011101101011011000001010011010111000100000101001110010001011000011011122122111111212222111221121222212211112121222111122112111111121211222212111111111111111111111", "positions_angstrom": [[6.414, 9.342, 12.419], [8.244, 7.063, 5.043], [1.873, 1.411, 6.862], [5.227, 2.241, 14.148], [3.62, 5.607, 12.291], [2.447, 6.348, 10.02], [1.326, 9.439, 7.131], [7.198, 6.26, 10.746], [9.714, 2.564, 9.511], [7.905, 9.722, 8.338], [7.088, 4.876, 11.661], [9.821, 8.393, 6.321], [7.385, 5.927, 9.177], [7.288, 3.459, 18.209], [4.308, 3.884, 6.251], [2.591, 0.683, 11.527], [5.45, 3.577, 13.107], [9.495, 9.501, 8.668], [7.973, 9.884, 5.128], [5.726, 4.216, 5.528], [7.394, 2.097, 5.395], [3.8, 10.243, 7.356], [3.896, 1.544, 13.595], [7.485, 3.846, 7.444], [5.864, 7.139, 10.964], [7.238, 3.66, 5.832], [0.405, 1.994, 6.611], [0.342, 2.702, 10.669], [5.486, 3.472, 10.202], [1.698, 5.361, 7.598], [3.012, 6.887, 16.24], [2.68, 9.256, 7.979], [3.007, 3.864, 10.186], [2.732, 9.691, 10.957], [6.939, 2.089, 11.845], [7.784, 0.582, 7.458], [1.443, 4.853, 6.068], [3.001, 4.612, 5.557], [1.754, 10.716, 14.009], [8.394, 4.509, 5.053], [8.338, 4.94, 8.302], [3.43, 1.327, 7.252], [1.965, 6.646, 8.537], [0.536, 7.417, 8.594], [5.221, 8.365, 11.804], [4.382, 4.26, 7.855], [9.216, 4.124, 9.365], [0.031, 8.687, 7.724], [7.431, 8.528, 7.3], [2.184, 9.726, 9.441], [4.272, 9.218, 10.829], [4.13, 1.264, 17.391], [0.649, 3.451, 5.975], [0.347, 5.81, 5.264], [7.123, 9.698, 9.72], [4.195, 2.248, 6.164], [9.213, 5.822, 5.579], [9.158, 5.789, 7.206], [6.233, 3.478, 11.643], [9.852, 1.128, 5.731], [1.826, 8.617, 11.76], [2.392, 1.278, 13.026], [8.248, 0.815, 5.904], [3.086, 7.684, 7.918], [8.273, 8.459, 5.884], [10.147, 2.132, 8.007], [2.678, 5.146, 11.096], [4.2, 3.377, 9.224], [3.798, 1.894, 8.724], [0.47, 3.512, 12.082], [6.707, 0.941, 17.511], [8.507, 6.914, 11.42], [8.844, 1.28, 21.369], [4.92, 10.117, 22.07], [4.34, 10.006, 19.671], [3.646, 2.974, 23.267], [5.119, 6.437, 21.757], [-0.224, 4.405, 17.509], [9.251, 8.042, 20.852], [2.885, 5.137, 19.3], [9.205, 10.106, 12.133], [4.666, 7.049, 16.299], [1.183, 9.547, 19.631], [2.54, 8.0, 23.014], [1.202, 4.976, 11.779], [0.752, 4.65, 21.574], [5.013, 2.904, 21.727], [7.473, 1.237, 22.905], [0.082, 6.646, 21.557], [6.313, 5.02, 16.403], [4.856, 2.515, 19.514], [0.5, 2.726, 18.064], [2.299, 4.653, 22.876], [3.1, 9.955, 23.462], [8.627, 4.033, 21.139], [6.88, 7.323, 20.688], [-0.319, 2.848, 21.834], [5.248, 9.974, 17.576], [5.719, 8.386, 22.559], [6.568, 6.225, 23.254], [3.506, 4.557, 21.231], [6.034, 4.623, 21.35], [1.553, 2.663, 12.958], [8.434, 9.758, 22.867], [0.845, 8.595, 22.104], [8.425, 4.696, 16.769], [2.248, 3.223, 19.02], [6.243, 8.69, 14.393], [8.116, 7.959, 19.057], [7.694, 7.859, 22.428], [6.678, 6.751, 14.077], [8.842, 2.907, 23.386], [-0.257, 2.398, 19.774], [1.168, 2.983, 23.439], [1.27, 6.409, 23.318], [0.824, 0.991, 21.898], [3.284, 9.09, 17.638], [5.711, 6.291, 17.882], [7.731, 6.184, 18.278], [4.404, 4.64, 18.016], [9.931, 10.087, 21.305], [3.573, 8.027, 21.355], [6.377, 8.391, 18.127], [-0.033, 10.093, 18.046], [5.857, 0.294, 23.645], [5.496, 3.005, 17.479], [4.431, 6.606, 19.566], [9.482, 1.361, 17.524], [8.294, 3.212, 15.511], [2.802, 8.278, 19.393], [7.666, 0.355, 11.273], [8.005, 9.264, 15.132], [7.606, 4.551, 22.752], [0.341, 9.889, 16.132], [6.137, 1.176, 21.34], [1.628, 6.642, 20.112], [9.036, 6.108, 15.482], [6.367, 2.99, 23.235], [8.998, 6.283, 22.764], [3.523, 1.178, 21.391], [3.724, 6.265, 23.276], [3.27, 1.309, 19.203], [2.399, 1.374, 23.038], [1.637, 0.957, 17.805], [8.738, 5.733, 13.394], [8.033, 1.794, 19.312], [8.656, 1.478, 9.974], [8.136, 1.113, 15.657], [10.129, 8.39, 11.493], [2.484, 10.229, 15.903], [4.971, 9.647, 15.652], [9.598, 8.244, 17.712], [4.424, 8.028, 13.194], [-0.102, 7.326, 13.412], [4.9, 3.122, 15.474], [2.966, 5.701, 15.098], [9.639, 3.913, 12.839], [8.869, 10.089, 19.477], [5.076, 5.316, 14.6], [2.448, 6.595, 17.747], [2.254, 7.076, 13.362], [9.823, 8.116, 15.464], [2.175, 8.042, 15.422], [6.41, 1.2, 14.362]]}, "notes_on_the_results": {"known_limit": "Where our DFT code holds a lanthanide's 4f shell in the core, it uses pslibrary's PAW files with an added f projector. That projector was set by agreement with VASP, so a repeat in VASP isn't wholly independent. "}, "run_times": ["melt and quench of 2 cells with the learned potential PET-MAD, 64 runs (164 atoms): 2,358 to 5,002 s each on 4 vCPUs (AMD EPYC, Intel Xeon).", "r²SCAN relaxation in our DFT code, 128 runs (164 atoms): 153 to 1,364 s each on 16 vCPUs (AMD EPYC, Intel Xeon).", "HSE06 single point in our DFT code, 4 runs (164 atoms): 832 to 1,126 s each on 16 vCPUs (AMD EPYC, Intel Xeon)."]}